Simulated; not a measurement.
{"formula": "Y2RhAuIn4", "space_group": "Amm2", "property": "plasma frequency and Fermi velocity", "method": {"name": "r²SCAN", "program": "The DFT code and BoltzTraP2 26.3.1", "known_error": "In our tests on 28 metals, its plasma frequencies missed the measured ones by 13% in the median and were mostly too high, most of all in the magnets Fe and FeSn, at 1.7 and 2.6 times the measured."}, "notes": ["BoltzTraP2 interpolated the bands from 228 irreducible k-points. The sums over the Fermi surface are at 300 K, without spin–orbit coupling. The plasma frequency is Drude's, unscreened. All electrons are taken to have one mean free path λ, which isn't calculated. Correlations that make electrons heavier are left out."], "values": {"plasma_frequency_eV": 3.59, "rms_fermi_velocity_1e5_m_per_s": 5.47, "resistivity_times_mean_free_path_1e-16_ohm_m2": 22.3, "lowest_plasma_frequency_eV": 2.66, "highest_plasma_frequency_eV": 4.41, "resistivity_times_mean_free_path_along_best_axis_1e-16_ohm_m2": 15.0, "resistivity_times_mean_free_path_along_worst_axis_1e-16_ohm_m2": 38.4}, "structure": {"cell": {"a": 7.51, "b": 4.47, "c": 10.598}, "sites": [["Y", "2a", 0, 0, 0], ["Y", "2b", 0.5, 0, 0.1476], ["Rh", "2a", 0, 0, 0.2814], ["Au", "2b", 0.5, 0, 0.8602], ["In", "4c", 0.1949, 0, 0.7081], ["In", "4c", 0.2931, 0, 0.4341]], "relaxed_in": "r²SCAN", "starting_structure": "a calculated one from the Open Quantum Materials Database"}, "ground_state": {"method": "r²SCAN", "program": "dft", "energy_above_hull_meV_per_atom": 33, "magnetic_order": "none"}, "notes_on_the_results": {"notes": ["The plasma frequency is 4.41 eV along b, 3.48 along c and 2.66 along a, with a root mean square of 3.59. On their own k-mesh, these sums have 0.37 states per eV and atom at the Fermi level.", "The resistivity times λ is 15.0 × 10⁻¹⁶ Ω m² along b, 23.8 along c and 38.4 along a, with a harmonic mean of 22.3."]}, "run_times": {"this_property": ["r²SCAN single point with band energies (8 atoms, 240 k-points, bands at 90 k-points): 36 s on 4 vCPUs (AMD EPYC).", "r²SCAN single point with band energies, 2 runs (8 atoms, 240 k-points): 11 s (bands at 228 k-points) and 26 s (bands at 320 k-points) on 16 vCPUs (AMD EPYC).", "BoltzTraP2, band interpolation and Boltzmann transport, 2 runs (8 atoms, 5 bands): 4 s (90 irreducible k-points) and 4 s (228 irreducible k-points) on 4 vCPUs (AMD EPYC).", "Together these used 13 vCPU-minutes."]}}